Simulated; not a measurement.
{"formula": "AgGaAl4", "space_group": "P2_1/m", "property": "relaxed structure and formation energy", "method": {"name": "r²SCAN", "program": "dft", "known_error": "On alloys and other crystals with few anions or none in our tests, it missed measured formation enthalpies by 0.05 eV per atom and volumes by 1.5% on average. Its competing phases and elements may have used any of our builds. Put on one zero, their energies agreed within 0.13 meV per atom in nine of ten, but about one magnetic run in fifty ended in another state."}, "notes": ["A learned potential took the relaxation's first steps, and DFT finished it. No distortion of lower symmetry was looked for, except any that an order of spins or orbitals brings, so the crystal may be unstable against one.", "The hull is built from a list of measured and predicted phases of these elements, in the same method. Most of those were relaxed by a learned potential and then loosely by DFT, which in a few left the potential's cell as it was.", "In our tests the cohesive energies of 22 transition metals missed by 0.4 eV per atom on average, and a compound carries its elements' errors in proportion.", "The states at the Fermi level are averaged over about 0.1 eV.", "A label such as Al1 counts that element's sites, in the structure's order.", "The formation energy is relative to fcc Ag, α-Ga and fcc Al.", "Our list of phases has no other structure of this formula, so none was compared."], "structure": {"cell": {"a": 4.889, "b": 5.742, "c": 6.995, "beta": 91.13}, "sites": [["Ag", "2a", 0, 0, 0], ["Ga", "2e", 0.1733, 0.25, 0.6561], ["Al", "2e", 0.499, 0.25, -0.0001], ["Al", "2e", 0.8251, 0.25, 0.3361], ["Al", "4f", 0.3312, 0.5002, 0.3322]], "relaxed_in": "r²SCAN", "before_relaxation": {"source": "a calculated one from the Alexandria database", "space_group": "P2_1/m", "cell": {"a": 4.816, "b": 5.939, "c": 7.145, "beta": 91.23}, "sites": [["Ag", "2a", 0, 0, 0], ["Ga", "2e", 0.1762, 0.25, 0.655], ["Al", "2e", 0.4994, 0.25, 0.0013], ["Al", "2e", 0.8218, 0.25, 0.3368], ["Al", "4f", 0.3303, 0.5014, 0.3305]]}}, "values": {"formation_energy_eV_per_atom": 0.049, "energy_above_hull_meV_per_atom": 64, "cohesive_energy_eV_per_atom": 3.3, "band_gap_eV": 0.0, "states_at_fermi_level_per_eV_per_atom": 0.36, "unenhanced_sommerfeld_coefficient_mJ_per_K2_per_mol_of_atoms": 0.84, "density_g_per_cm3": 4.83, "volume_Å3_per_atom": 16.36, "magnetic_order": "none", "dimensions_of_bonding": 3, "is_polar": false, "nearest_neighbours_Å": {"Ga–Al": 2.79, "Ag–Al": 2.81, "Al–Al": 2.81}, "neighbours": {"Ag": "8 Al at 2.81 to 2.90 Å, 2 Ag at 2.87 Å and 2 Ga at 2.94 Å [cuboctahedron]", "Ga": "10 Al at 2.79 to 2.87 Å and 2 Ag at 2.94 Å [cuboctahedron]", "Al1": "7 Al (1 at 2.82 and 6 at 2.87 Å), 4 Ag (2 at 2.83 and 2 at 2.84 Å) and 1 Ga at 2.86 Å [cuboctahedron]", "Al2": "3 Ga (1 at 2.79 and 2 at 2.87 Å), 7 Al at 2.81 to 2.86 Å and 2 Ag at 2.90 Å [cuboctahedron]", "Al3": "3 Ga (1 at 2.80, 1 at 2.81 and 1 at 2.86 Å), 1 Ag at 2.81 Å and 8 Al at 2.81 to 2.87 Å [cuboctahedron]"}, "shortest_distances_of_other_pairs_Å": {"Ga–Ga": 3.97}, "lowest_mixture_of_other_formulas": [{"formula": "Al", "share_of_atoms": 0.5}, {"formula": "AgAl", "space_group": "Pmmn", "share_of_atoms": 0.333, "formation_energy_eV_per_atom": -0.043, "structure_is_from": "Alexandria"}, {"formula": "Ga", "share_of_atoms": 0.167}], "energy_above_that_mixture_meV_per_atom": 64}, "notes_on_the_results": {"notes": ["No moments survive from a start with parallel spins."]}, "run_times": {"relaxation_and_ground_state": ["The learned potential PET-MAD, first guess at the structure, which DFT may not use (12 atoms): 9 s on 4 vCPUs (Intel Xeon).", "r²SCAN single point, 2 runs (12 atoms): 10 s (168 k-points, light settings) and 14 s (48 k-points, spin-polarised) on 4 vCPUs (AMD EPYC).", "r²SCAN single point, 2 runs (12 atoms): 9 s (168 k-points, spin-polarised, light settings) and 11 s (420 k-points) on 16 vCPUs (AMD EPYC).", "r²SCAN relaxation, 2 runs (12 atoms): 11 s (200 k-points, 7 steps) and 17 s (420 k-points, 5 steps) on 16 vCPUs (AMD EPYC).", "r²SCAN single point with band energies (12 atoms, 240 k-points, bands at 338 k-points): 11 s on 16 vCPUs (AMD EPYC).", "Together these used 18 vCPU-minutes."]}}